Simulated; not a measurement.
{"formula": "Zr2IrGa3", "space_group": "Cm", "property": "orbital make-up of the electronic states", "method": {"name": "r²SCAN, with Löwdin's projections of the states", "program": "our DFT code", "known_error": "In our tests on 61 crystals, our DFT code and VASP agreed within 0.05 eV on a centre and 1 point on a share nine times in ten, but another choice of orbitals often changes a share by 10 to 60% of itself, and typically moves a centre by 0.1 eV, or by 0.3 for an early metal's d and 0.7 for a metal's p."}, "notes": ["Our DFT code projects the states on free atoms' orbitals, made orthogonal by Löwdin's method, and our own script averages over energy, so counts and shares are approximate.", "A shell's centre is the mean energy of the middle 80% of its filled states, over all its element's atoms, and its marks are the means around their 10% and 90% points. Its count includes its share of the bonds, so a formally empty shell has one too.", "Energies are from the Fermi level, and states are counted down to −12 eV, or −17 for Zr 4d, Ga 4s and Ga 4p. A shell may have gaps between its marks, so its centre is a mean and needn't be a level. Weight in a distant band can pull a mark far out, and the centre too.", "Densities of states are of both spins, and are converged to about 5%, except beside narrow peaks and in dips. Those at the Fermi level are averaged over about 0.1 eV, so beside a steep edge they take in its tail.", "The rest of the states lies in shells that aren't named, such as most elements' outer s, or in no orbital, as between the atoms. Most metals' empty p shells aren't projected on, so their neighbours' counts and shares take in part of that weight.", "These states are calculated without spin–orbit coupling, which would split Ir 5d."], "values": {"filled_shells": {"Zr 4d": {"electrons_per_atom": 3.0, "centre_eV": -2.31, "lower_mark_eV": -6.2, "upper_mark_eV": -0.4}, "Ir 5d": {"electrons_per_atom": 8.0, "centre_eV": -3.02, "lower_mark_eV": -4.7, "upper_mark_eV": -1.2}, "Ga 4s": {"electrons_per_atom": 1.0, "centre_eV": -7.27, "lower_mark_eV": -9.8, "upper_mark_eV": -2.7}, "Ga 4p": {"electrons_per_atom": 2.3, "centre_eV": -3.46, "lower_mark_eV": -7.7, "upper_mark_eV": -0.8}}, "states_at_the_fermi_level_per_eV_per_atom": 0.54, "mean_states_per_eV_per_atom_in_ranges_from_the_fermi_level": {"−1.5 to 0 eV": 0.57, "−0.3 to 0 eV": 0.47, "0 to 0.3 eV": 0.58, "0 to 1.5 eV": 0.48}, "shares_at_the_fermi_level_percent": {"Zr 4d": 57, "Ga 4p": 18, "Ir 5d": 17, "Ga 4s": 2, "the rest": 5}, "states_at_the_fermi_level_per_eV_per_atom_of_its_element": {"Zr 4d": 0.93, "Ir 5d": 0.57, "Ga 4s": 0.025, "Ga 4p": 0.19}}, "structure": {"cell": {"a": 9.872, "b": 4.28, "c": 6.527, "beta": 130.9}, "sites": [["Zr", "2a", 0, 0, 0], ["Zr", "2a", 0.0822, 0, 0.5868], ["Ir", "2a", 0.3694, 0, 0.5875], ["Ga", "2a", 0.3725, 0, 0.1912], ["Ga", "2a", 0.697, 0, 0.9704], ["Ga", "2a", 0.7034, 0, 0.4117]], "relaxed_in": "r²SCAN", "starting_structure": "a calculated one from the Alexandria database"}, "ground_state": {"method": "r²SCAN", "program": "our DFT code", "energy_above_hull_meV_per_atom": 59, "magnetic_order": "none"}, "notes_on_the_results": {"notes": ["Within 1.5 eV of the Fermi level the density of states, per eV and atom and averaged over about 0.1 eV, is highest (0.71) at −0.90 eV. Within 1.5 eV of the Fermi level it is lowest (0.28) at +0.70 eV."]}, "run_times": {"this_property": ["Our DFT code, r²SCAN single point with density of states (6 atoms, 10×10×10 k-mesh, 18×18×18 k-mesh for the density of states): 45 s on 16 vCPUs (AMD EPYC)."]}}